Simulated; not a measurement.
{"formula": "Pb2SnS4", "space_group": "Cmmm", "property": "refractive index and optical absorption", "method": {"name": "r²SCAN with spin–orbit coupling, by independent particles, with the shift that would give HSE06's gap without the coupling, and without excitons, local fields or phonons", "program": "dft", "known_error": "In our tests it missed 15 measured gaps of compounds of Tl, Pb or Bi by 0.4 eV on average, mostly too low, and eight refractive indices were 4% too high."}, "notes": ["Each transition is smeared by 0.1 eV, which limits how well an onset is placed.", "The remaining notes are on the crystal's structure and ground state.", "The ground state's two gaps alone don't show whether spin–orbit coupling has inverted the bands.", "Without spin–orbit coupling, the gap in r²SCAN+rVV10 of a compound of Pb, Bi or Po can be far wider than the real one, as it is in PbTe and Bi₂Te₃.", "With spin–orbit coupling a gap in r²SCAN+rVV10 is usually too narrow, unless the bands are inverted, so it needn't be nearer the real one than the gap without."], "caution": "Some of these results are doubtful; see the notes after them.", "values": {"refractive_index_at_long_wavelengths": 3.07, "electronic_permittivity": 9.43, "refractive_index_at_589_nm": 3.55, "refractive_index_at_589_nm_by_polarisation": {"along a": 3.72, "along b": 3.52, "along c": 3.41}, "birefringence_at_long_wavelengths": 0.145, "birefringence_at_589_nm": 0.316, "abbe_number": null, "onset_of_direct_absorption_at_1_per_μm_eV": 1.29, "onset_above_band_gap_eV": 0.82, "onset_of_direct_absorption_at_10_per_μm_eV": 2.11, "direct_absorption_at_589_nm_per_μm": 10, "efficiency_of_an_ideal_solar_cell_0.5_μm_thick_by_direct_absorption_percent": 7.0}, "structure": {"cell": {"a": 8.669, "b": 11.645, "c": 3.887}, "sites": [["Pb", "4e", 0.25, 0.25, 0], ["Sn", "2c", 0.5, 0, 0.5], ["S", "4g", 0.2956, 0, 0], ["S", "4j", 0, 0.2793, 0.5]], "relaxed_in": "r²SCAN+rVV10", "starting_structure": "a calculated one from the Alexandria database"}, "ground_state": {"method": "r²SCAN+rVV10", "program": "dft", "energy_above_hull_meV_per_atom": 73, "magnetic_order": "none"}, "notes_on_the_results": {"notes": ["Every transition is moved up by 0.37 eV, which without the coupling would make the least direct gap 0.80 eV, as in HSE06. The coupling narrows r²SCAN's least direct gap by 0.03 eV, to 0.40 eV, which the shift makes 0.77 eV. It narrows r²SCAN's band gap by 0.32 eV, and the same change turns the 0.79 eV in HSE06 into 0.47 eV.", "Direct absorption that is under 1 per μm, but can still matter in a thick piece, begins at the least direct gap of 0.77 eV.", "Some polarisation reaches 1 per μm at 1.25 eV, and at 1.46 eV all of them do, a spread of 0.21 eV. By axis, it is first reached at 1.25 eV along a, 1.46 eV along b and 1.27 eV along c.", "Up to 8 eV, the mean ε₂, smoothed by 0.1 eV, has a peak of 13 at 3.8 eV.", "Light of 589 nm lies above the direct gap, so the index there is the real part of a complex one, which we haven't tested and which can change fast with the wavelength. The mean index rises by 0.0692 from 656 to 486 nm, for an Abbe number of 36.9, which doesn't count, since the crystal absorbs at or near those wavelengths.", "Sunlight (AM1.5G) offers 66.8 mA/cm² above the band gap of 0.47 eV, of which a film 500 nm thick on a mirror, with no reflection at its front, absorbs 37.4 by direct transitions. With only the radiative loss of a perfect absorber with that gap, a film's efficiency would be 7.0%.", "Without the coupling, by the same functional and shift, absorption would reach 1 per μm at 1.72 eV, which is 0.93 eV above its band gap of 0.79 eV; the spread between polarisations would be 0.34 eV; at 589 nm the absorption would be 3.7 per μm and the index 3.32; a film's efficiency would be 11.4%.", "HSE06's own gap with the coupling is 0.31 eV, where this spectrum takes 0.47.", "The remaining notes are on the crystal's structure and ground state.", "Another structure of this formula, one built by analogy with a form of Pb₂GeS₄, in space group P2_1/c, lies 12 meV per atom below the crystal."]}, "run_times": {"this_property": ["r²SCAN single point, 2 runs (7 atoms): 5 s (54 k-points) and 8 s (240 k-points) on 4 vCPUs (Intel Xeon).", "r²SCAN single point with band energies, 2 runs (7 atoms, 120 k-points): 6 s (bands at 4 k-points) and 11 s (bands at 118 k-points) on 4 vCPUs (Intel Xeon).", "HSE06 single point with band energies (7 atoms, 105 k-points, bands at 5 k-points): 20 s on 16 vCPUs (Intel Xeon).", "r²SCAN+SOC single point with band energies (7 atoms, 72 k-points, with a search for the band edges over many further k-points): 8 s on 16 vCPUs (Intel Xeon).", "r²SCAN+SOC ground state and band symmetries (7 atoms, 128 k-points): 14 s on 16 vCPUs (AMD EPYC).", "r²SCAN+SOC single point with independent-particle optics (7 atoms, 250 k-points, 6,750-point k-mesh for the optics, 138 bands): 6.2 min on 16 vCPUs (Intel Xeon).", "r²SCAN single point with independent-particle optics (7 atoms, 250 k-points, 6,750-point k-mesh for the optics, 69 bands): 55 s on 16 vCPUs (Intel Xeon).", "r²SCAN single point with independent-particle optics (7 atoms, 168 k-points, 84-point k-mesh for the optics, 69 bands, k·p interpolation between the k-points): 27 s on 4 vCPUs (Intel Xeon).", "Together these used 2.2 vCPU-hours."]}}